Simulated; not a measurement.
{"material": "amorphous La₄₉Si₂₃Zr₁₆Sc₁₂ oxide", "nominal_atomic_percent": {"La": 18.18, "O": 62.89, "Sc": 4.45, "Si": 8.53, "Zr": 5.94}, "how_its_cells_were_made": "The learned potential PET-MAD-S 1.6 cooled 6 melts of about 100 atoms (starting temperature 3500 to 4400 K) at 77 to 98 K/ps, with its pressure corrected to DFT's, to 45% of their starting temperature, and then to 300 K in a few ps. VASP, in r²SCAN+rVV10 without spin, then relaxed each glass's atoms and volume at 0 K. Springs kept the hot anions from pairing. So fast a quench leaves more disorder than a real glass has, and the composition may really crystallise or unmix.", "cell": "Number 1 of 6. One cell's values scatter about the glass's.", "atoms_in_the_cell": {"La": 18, "O": 63, "Sc": 4, "Si": 9, "Zr": 6}, "structure": {"method": "A learned potential's quench, last relaxed in r²SCAN+rVV10 by our DFT code.", "cubic_cell_side_angstrom": 11.262, "positions_angstrom": {"La": [[9.73, 0.06, 10.22], [10.19, 9.89, 6.41], [4.09, 0.0, 0.87], [7.45, 8.21, 0.2], [9.28, 5.37, 10.38], [0.22, 0.53, 2.53], [1.64, 1.8, 9.94], [2.04, 9.2, 4.26], [3.52, 5.67, 3.87], [10.48, 5.95, 6.44], [6.37, 3.85, 5.82], [5.87, 2.72, 9.58], [0.29, 4.57, 2.03], [3.8, 1.5, 4.13], [3.79, 0.07, 7.68], [7.41, 11.18, 2.89], [5.23, 6.47, 9.1], [5.21, 8.86, 5.58]], "O": [[8.04, 5.71, 5.81], [0.8, 11.18, 5.24], [9.52, 3.55, 5.85], [3.7, 2.22, 8.53], [0.19, 9.06, 2.33], [4.14, 3.88, 5.28], [0.26, 6.89, 8.6], [9.77, 10.18, 3.93], [7.93, 6.16, 1.55], [7.17, 7.75, 4.73], [9.6, 7.73, 10.32], [2.06, 4.17, 0.24], [2.94, 10.9, 10.07], [8.92, 0.45, 7.43], [9.69, 3.64, 0.72], [0.33, 0.67, 0.34], [5.4, 0.91, 2.62], [5.61, 0.4, 9.91], [6.36, 7.35, 7.19], [3.19, 8.69, 0.87], [1.4, 0.23, 7.85], [8.32, 2.35, 10.08], [5.33, 1.54, 6.16], [4.68, 4.57, 10.8], [3.64, 10.54, 5.31], [4.21, 4.21, 1.96], [7.91, 1.79, 4.73], [0.67, 8.2, 6.03], [3.15, 9.02, 7.89], [0.23, 6.09, 0.2], [4.18, 8.12, 3.28], [6.14, 10.41, 7.71], [11.09, 5.03, 4.27], [9.61, 7.45, 3.46], [1.8, 4.04, 8.73], [8.83, 9.35, 1.7], [2.93, 6.79, 9.28], [6.02, 5.55, 3.31], [7.0, 5.89, 10.42], [3.76, 2.21, 0.17], [3.34, 7.31, 5.67], [1.63, 4.8, 6.21], [2.47, 11.24, 2.72], [2.31, 2.0, 6.1], [5.71, 9.47, 1.57], [1.78, 6.5, 2.51], [5.2, 7.01, 0.95], [9.75, 4.55, 8.31], [1.72, 3.04, 3.43], [5.29, 8.97, 9.85], [0.98, 8.54, 10.48], [8.68, 1.17, 1.18], [7.69, 10.02, 9.95], [6.94, 10.49, 5.07], [7.36, 2.59, 7.55], [5.02, 4.49, 7.8], [8.31, 4.11, 3.6], [11.14, 1.99, 6.53], [10.38, 2.38, 3.67], [10.73, 1.84, 9.19], [9.0, 7.88, 6.77], [7.01, 3.34, 0.76], [10.61, 9.53, 8.71]], "Sc": [[1.18, 7.73, 1.13], [2.14, 7.49, 7.23], [1.53, 5.54, 9.9], [2.96, 8.97, 9.91]], "Si": [[4.56, 8.29, 1.71], [10.95, 8.17, 9.51], [6.22, 10.25, 9.36], [3.61, 3.78, 0.52], [9.04, 2.93, 4.41], [7.64, 7.24, 6.22], [8.45, 2.6, 0.46], [1.09, 0.94, 6.47], [9.88, 8.93, 2.88]], "Zr": [[7.11, 0.63, 6.45], [3.19, 3.7, 7.23], [0.63, 3.4, 5.05], [7.98, 6.13, 3.56], [6.1, 5.13, 1.22], [9.48, 2.58, 7.83]]}}, "density": {"method": "The volume that VASP's r²SCAN+rVV10 gave after the learned potential's quench.", "known_error": "It was 4% from the measured density (root mean square) in 45 oxide glasses and dense films.", "g_per_cm3": 5.22}, "thermal_conductivity": {"method": "Calculated by the harmonic theory of Allen and Feldman, in r²SCAN+rVV10 without spin, by our plane-wave PAW DFT code. That relaxed the cell's atoms again at its volume, to 0.003 eV/Å, and found its force constants by perturbation theory, at 500 eV and Γ. They were interpolated to 4×4×4 wavevectors, with the long-ranged forces of the Born charges. A mode's diffusivity sums its couplings to the others by the heat flux, and we gave that sum's delta function a Gaussian's standard deviation of 1 meV, which is four spacings of the lower half of the modes. The modes have Bose–Einstein statistics, and the structure is frozen at every temperature. Anharmonicity, the long free paths of sound waves, any electrons' heat and a film's interfaces are left out.", "known_error": "It usually reads low, and it failed its check on films. For about 55 bulk oxide glasses at room temperature, it gave a median 0.8 of the measured value, and 0.65 to 1.1 for eight in ten. About a quarter of those were measured as diffusivities, which we multiplied by our own heat capacities. For 19 oxide and nitride films the median was 0.8 too, but that range was 0.5 to 1.6, and it predicted the changes between one laboratory's films no better than assuming none. In–Zn and In–Ga–Zn oxides read 0.45 to 0.75, and no oxide of Hf or Zr could be checked. Other temperatures are nearly unchecked, and the cold values can be much lower still, as Si₃N₄'s was at 100 K.", "at_300_k_w_per_m_k": 0.724, "along_x_y_and_z_at_300_k_w_per_m_k": [0.763, 0.7, 0.709], "by_temperature_w_per_m_k": {"100 K": 0.393, "150 K": 0.525, "200 K": 0.617, "250 K": 0.68, "300 K": 0.724, "400 K": 0.779, "500 K": 0.81, "600 K": 0.829}}, "dielectric_response": {"method": "Perturbation theory in r²SCAN+rVV10 by our DFT code, on a shifted 2×2×2 mesh, with the ions' part from the harmonic modes at Γ. One soft mode can dominate that part in a cell.", "known_error": "These weren't themselves checked against measurements. In 356 oxide cells both constants were a median 2% above those of a method in VASP, whose static constant erred by about 25% against measured oxides. That one was 1.6 to 1.8 times too high for five of nine films with much La or Zr, and only 0.4 to 0.6 of the four highest measured constants, those of Nb₂O₅, SrTa₂O₆, LaLuO₃ and a bismuth borate.", "electronic_dielectric_constant": 3.84, "static_dielectric_constant": 19.3, "mean_born_charges_e": {"La": 4.14, "O": -2.33, "Sc": 3.56, "Si": 3.27, "Zr": 4.73}}, "run_times": ["r²SCAN+rVV10 relaxation, perturbation theory with a field and Allen–Feldman sums in our DFT code (100 atoms): 579 s on 16 vCPUs (AMD EPYC)."]}